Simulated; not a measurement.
{"formula": "Hf3O3N2", "space_group": "Cm", "property": "point defect", "of": {"defect": "S on N's site", "site": ["N", "2a", 0.6225, 0, 0.6931]}, "method": {"name": "DD-RSH-CAM supercell at one k-point, with the atoms held where r²SCAN left them after a search in PBEsol, and corrected for its size", "program": "VASP 6.6.1, with our DFT code for the band gap and the permittivities, and pydefect 0.10.1 for the correction", "known_error": "Seventeen donors' levels were 0.19 eV from measured ones on average, but the six deeper than 0.1 eV were 0.4 off and the worst 1.7."}, "notes": ["The remaining notes are on the crystal's structure and ground state.", "The gap in r²SCAN is typically 20 to 30% too narrow, by our tests."], "caution": "Some of these results are doubtful; see the notes after them.", "structure": {"cell": {"a": 10.465, "b": 4.037, "c": 10.541, "beta": 90.37}, "sites": [["Hf", "2a", 0, 0, 0], ["Hf", "2a", 0.0023, 0, 0.378], ["Hf", "2a", 0.0527, 0, 0.6809], ["Hf", "2a", 0.6686, 0, 0.1891], ["Hf", "2a", 0.7135, 0, 0.5004], ["Hf", "2a", 0.7164, 0, 0.8716], ["O", "2a", 0.1076, 0, 0.1846], ["O", "2a", 0.1689, 0, 0.866], ["O", "2a", 0.8147, 0, 0.3211], ["O", "2a", 0.8191, 0, 0.0563], ["O", "2a", 0.9043, 0, 0.5531], ["O", "2a", 0.9083, 0, 0.8248], ["N", "2a", 0.1591, 0, 0.5114], ["N", "2a", 0.5565, 0, 0.3553], ["N", "2a", 0.5621, 0, 0.0102], ["N", "2a", 0.6225, 0, 0.6931]], "relaxed_in": "r²SCAN", "starting_structure": "a calculated one from the Alexandria database"}, "values": {"host_band_gap_eV": 5.23, "stable_charges": [1, -2, -3], "transition_levels": [{"charges": "+1/-2", "above_valence_band_eV": 4.57, "below_conduction_band_eV": 0.66}, {"charges": "-2/-3", "above_valence_band_eV": 5.03, "below_conduction_band_eV": 0.2}]}, "ground_state": {"method": "r²SCAN", "program": "our DFT code", "energy_above_hull_meV_per_atom": 20, "magnetic_order": "none"}, "notes_on_the_results": {"notes": ["Charges from +1 to −3 were calculated, in a supercell of 80 atoms whose images lie 10.5 Å apart. There, at one mean-value k-point, away from Γ, VASP relaxed 21 defect structures with PBEsol, and then, with r²SCAN, the best at each charge that the defect held. A relaxation stops, often at its first step in the second functional, once it is predicted to gain under 4 meV more in the first or 8 meV in the second, and that gain is counted. One that runs out of steps may have up to 50 meV left. The size correction (after Kumagai and Oba) uses a static permittivity of 12 to 22 by axis. Of three sites it is on the one that is lowest at a charge of +1, by 0.12 and 0.43 eV in PBEsol. Its other charges were started only there, and on another site its levels may differ. Of the four sites that N has, only three were calculated.", "VASP then ran DD-RSH-CAM on six of the defect's structures and on the perfect cell, with the atoms held. Those are the states that were stable in r²SCAN or might become so, and the hybrid hasn't tested any other charge. The valence-band top is the perfect cell's highest level, moved by r²SCAN's step from its k-point to the true top, and the gap of 5.2 eV is DD-RSH-CAM's by our DFT code. These values leave out spin–orbit coupling, which narrows the ground state's gap by 0.03 eV. DD-RSH-CAM's share of exact exchange falls from 100% at short range to 20% at long range, which is the inverse of the crystal's electronic permittivity, and is half way between at 0.3 Å. Where a band edge is made of d levels whose shell isn't full, DD-RSH-CAM's gap can be far too wide: by 1 to 3 eV in the monoxides from MnO to NiO (Liu et al., 2020, J. Phys.: Condens. Matter 32, 015502). In our tests it is 0.7 eV too wide in TiO₂, whose shell is empty, and in LiCoO₂, whose cobalt has no moment, it is 6.5 eV where HSE06 gives 4.2.", "As the Fermi level rises through the gap, the defect's charge goes from +1 to −2, then −3. (+1/−2) lies 4.57 eV above the valence-band top and 0.66 eV below the conduction-band bottom. It takes more than one electron at once (negative U), and there the charge 0 lies 0.10 eV higher and −1 lies 0.29 eV higher. (−2/−3) lies 5.03 eV above the valence-band top and 0.20 eV below the conduction-band bottom.", "Counting from the valence-band top, the study from r²SCAN's energies, in HSE06's gap of 4.4 eV, has (+1/−2) at 3.90 eV. That puts (+1/−2) 0.52 eV below HSE06's conduction-band bottom.", "At a charge of +1, it has 4 Hf at 2.41 to 2.59 Å, 2 O at 2.87 Å and 2 N at 2.93 Å, where N had 4 Hf at 2.12 to 2.25 Å, 2 O at 2.76 Å and 2 N at 2.81 Å, and lies 0.5 Å off the site. At a charge of −2, with one unpaired electron and 82% of the atoms' spin on three Hf, it has 3 Hf at 2.53 to 2.80 Å, 2 O at 2.77 Å and 1 N at 2.88 Å, where N had 4 Hf at 2.12 to 2.25 Å (of which 1 Hf is now 4.01 Å away), and lies 2.0 Å off the site. At a charge of −3, it has 3 Hf at 2.40 to 2.71 Å and 2 O at 2.88 Å, where N had 4 Hf at 2.12 to 2.25 Å (of which 1 Hf is now 3.00 Å away), and lies 1.5 Å off the site.", "That near the conduction-band bottom, and at so high a charge, (−2/−3) may not lie in the gap at all, given the error of the correction for the cell's size.", "At a charge of −2 it has moved so far that it is really an interstitial beside a vacancy. Only the nearest neighbours are listed, so longer bonds may be left out.", "The remaining notes are on the crystal's structure and ground state.", "The crystal lies 20 meV per atom above another structure of this formula, one from our own calculations in space group Cmc2_1."]}, "run_times": {"this_property": ["Our DFT code, r²SCAN DFPT permittivity and Born charges with their ground state (16 atoms, 48 k-points, further k-points of its own for the field's response): 32 s on 16 vCPUs (AMD EPYC).", "Our DFT code, RPA@r²SCAN dielectric matrix at one q-point with its ground state (16 atoms, 3 k-points, 929 empty bands, 150 eV screening cutoff): 31 s on 16 vCPUs (AMD EPYC).", "Our DFT code, DD-RSH-CAM single point (16 atoms, 24 k-points): 82 s on 16 vCPUs (AMD EPYC).", "Our DFT code, DD-RSH-CAM's screened stand-in single point with band energies (16 atoms, 24 k-points, bands at 3 k-points): 1.7 min on 16 vCPUs (AMD EPYC).", "Our DFT code, r²SCAN single point (16 atoms, 48 k-points): 20 s on 4 vCPUs (AMD EPYC).", "Our DFT code, HSE06 single point with band energies (16 atoms, 24 k-points, bands at 3 k-points): 87 s on 16 vCPUs (AMD EPYC).", "Our DFT code, r²SCAN single point with band energies (16 atoms, 98 k-points, bands at 4 k-points): 25 s on 4 vCPUs (AMD EPYC).", "Our DFT code, r²SCAN DFPT Γ-point phonons, permittivity and Born charges with their ground state (16 atoms, 48 k-points, further k-points of its own for the field's response): 89 s on 16 vCPUs (AMD EPYC).", "pydefect, finite-size charge corrections, 33 runs: 1 to 3 s each on 4 vCPUs, summing to 69 s.", "Its runs, timed or not, include those on the perfect crystal, and the semilocal search for the defect's structures."]}}